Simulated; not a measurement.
{"reaction": "ZnHMe → ZnMe + H", "what": "Loss of H from hydrido(methyl)zinc as a radical, in the gas", "ligands": {"Me": "methyl"}, "about": "Each species is calculated as one uncharged molecule in vacuum, in its lowest form found, whatever its form in a real solid, liquid or vapour. Molecules are chosen to fill series, and some have never been made.", "series": ["Loss of H from MHMe as a radical, in the gas", "Loss of X from ZnMeX as a radical, in the gas", "Loss of H from ZnHZ as a radical, in the gas"], "method": {"program": "The DFT code, in Gaussian basis sets, with all electrons and scalar relativity (X2C).", "structures": "Shapes, conformers and spins were searched with the learned potential OrbMol-v2. The lowest few of each spin were then relaxed in PBE0-D3(BJ), which also gave the harmonic vibrations. That used x2c-TZVPPall on C and H, and the energies' basis on other atoms.", "energies": "Single points on those structures, each with a search for lower electronic states, in x2c-TZVPPall (quadruple zeta from K on) with added diffuse functions, and with no counterpoise correction. Open shells are unrestricted, and so is a singlet where that lowers it. Each species has the spin that is lowest in ωB97M-V, which is the main method. ωB97M(2) is a double hybrid.", "CCSD(T)": "On restricted Hartree–Fock orbitals, in x2c-TZVPPall, plus MP2's change on going to x2c-QZVPPall with added diffuse functions. Hf to Hg instead have cc-pwCVTZ-PP and cc-pwCVQZ-PP, with core potentials. The valence is correlated, with any shells just under it, and the rest is frozen. It isn't extrapolated to a complete basis.", "thermal_terms": "An ideal gas at 1 bar, of rigid rotors with PBE0-D3(BJ)'s unscaled harmonic vibrations. The entropy of modes under about 100 cm⁻¹ is damped by Grimme's formula. Only one conformer counts, so entropies and free energies of floppy molecules are rough. All the methods share these terms, and the spin–orbit shift.", "charges_and_bond_orders": "Intrinsic charges and spin populations come from the DFT code's own form of intrinsic atomic orbitals, and bond orders are Wiberg–Mayer indices in similar orbitals.", "spin_orbit_coupling": "Only degenerate radicals' first-order lowering is counted, from their PBE0 orbitals, or for a free atom from the DFT code's built-in PBE atom."}, "check_against_measurements": "On 36 measured main-group bond enthalpies (nearly all to H, halogens or alkyls, and none of them to Ga or In), ωB97M-V is off by a mean of 10 kJ/mol (3.1%), and passes the marks that were set beforehand. Its changes between like molecules are 18% off, and 40 of the 40 clear ones have the right sign. The other methods' mean errors are PBE0-D3(BJ) 4.7% on 39, r²SCAN-D4 5.4% on 39, ωB97M(2) 3.3%, CCSD(T) 3.3% on 38. Cases that the two ωB97M functionals were probably fitted to don't count for those.", "check_of_the_search": "Of 139 random reactions that were searched again, with 2.5 times the effort and other random starts, 0 of 263 species and 2 of 32 saddles came out over 4 kJ/mol lower. The largest fall in a barrier was 41 kJ/mol (13%). The reaction enthalpies moved by a mean of 0.1 kJ/mol (0.04%). That leaves out 1 whose repeat hadn't ended.", "products_less_reactants": {"enthalpy_at_298_K_kJ_per_mol": {"ωB97M-V": 335.1, "PBE0-D3(BJ)": 317.2, "r²SCAN-D4": 325.2, "ωB97M(2)": 335.3, "CCSD(T)": 341.0}, "agreement": "The 5 values agree on its sign. They span 24 kJ/mol, or 7% of ωB97M-V's.", "its_parts_kJ_per_mol": {"ωB97M-V electronic energy": 349.0, "spin–orbit shift": 0.0, "PBE0-D3(BJ) zero-point energy": -19.1, "heating to 298 K": 5.3}, "PBE0-D3(BJ)_entropy_at_298_K_J_per_mol_K": 116, "ωB97M-V_Gibbs_energy_at_1_bar_kJ_per_mol": {"298 K": 301, "500 K": 277, "700 K": 252}, "D3(BJ)_dispersion's_part_of_PBE0's_value_kJ_per_mol": 0.6}, "the_broken_bond_in_PBE0-D3(BJ)": {"ligand": "H", "distances_Å": {"Zn–H": 1.526}, "bond_order": 0.55, "relaxed_force_constant_N_per_m": 220, "ligand's_intrinsic_charge_e": -0.51, "ligand's_Bader_charge_e": -0.37, "electronic_energy_to_part_the_unrelaxed_fragments_kJ_per_mol": 334, "their_relaxation_afterwards_kJ_per_mol": {"the rest": -4, "the ligand": 0}}, "ceilings_on_the_rate": {"method": "A rough ceiling, as no path was searched: the equilibrium constant, times the rate at which the two products would rejoin if every collision of hard spheres 5 Å across did so, and at most kT/h. A barrier to rejoining, a change of spin or the need to line up makes the real rate lower, perhaps by powers of ten. It's the forward rate alone, in the high-pressure limit, so a small molecule at a reactor's pressure can be far slower, and a surface far faster. The rates aren't checked against measurements, and an error of 10 kJ/mol changes one 8-fold at 300 °C. The methods share their entropies, whose error can be tenfold too, and isn't in the spread.", "200 °C": {"log10_of_the_rate_per_s": {"ωB97M-V": -20.3, "PBE0-D3(BJ)": -18.3, "r²SCAN-D4": -19.2, "ωB97M(2)": -20.3, "CCSD(T)": -21.0}, "spread_across_methods_in_powers_of_ten": 2.6, "in_ωB97M-V": {"set_by": "the products' parting", "ΔH_kJ_per_mol": 337, "log10_of_the_prefactor_of_exp(−ΔH/RT)_per_s": 16.9}}, "300 °C": {"log10_of_the_rate_per_s": {"ωB97M-V": -13.9, "PBE0-D3(BJ)": -12.2, "r²SCAN-D4": -13.0, "ωB97M(2)": -13.9, "CCSD(T)": -14.4}, "spread_across_methods_in_powers_of_ten": 2.2, "in_ωB97M-V": {"set_by": "the products' parting", "ΔH_kJ_per_mol": 338, "log10_of_the_prefactor_of_exp(−ΔH/RT)_per_s": 16.9}}, "400 °C": {"log10_of_the_rate_per_s": {"ωB97M-V": -9.3, "PBE0-D3(BJ)": -7.9, "r²SCAN-D4": -8.5, "ωB97M(2)": -9.3, "CCSD(T)": -9.8}, "spread_across_methods_in_powers_of_ten": 1.8, "in_ωB97M-V": {"set_by": "the products' parting", "ΔH_kJ_per_mol": 338, "log10_of_the_prefactor_of_exp(−ΔH/RT)_per_s": 16.9}}}, "species": [{"species": "ZnHMe", "name": "hydrido(methyl)zinc", "formula": "CH4Zn", "spin": "singlet", "starts_relaxed": {"by the learned potential": 24, "by DFT, until clearly higher": 3}, "in_PBE0-D3(BJ)": {"bonds_to_the_centre": [{"ligand": "H", "count": 1, "distances_Å": {"Zn–H": 1.526}, "bond_order": 0.55, "relaxed_force_constant_N_per_m": 220, "ligand's_intrinsic_charge_e": -0.51}, {"ligand": "Me", "count": 1, "distances_Å": {"Zn–C": 1.926}, "bond_order": 0.51, "relaxed_force_constant_N_per_m": 231, "ligand's_intrinsic_charge_e": -0.58}], "angles_degrees": {"C–Zn–H": [180]}, "centre's_charge_e": {"intrinsic": 1.1, "Bader": 0.77}, "dipole_moment_D": 0.49, "highest_filled_level_eV": -7.56, "orbital_gap_eV": 7.21, "zero_point_energy_kJ_per_mol": 108.8, "entropy_at_298_K_J_per_mol_K": 253, "strongest_harmonic_infrared_bands_[cm⁻¹,km/mol]": [[438, 75], [574, 15], [706, 131], [1940, 223], [3123, 22]], "atoms_Å": "Zn 0.000 0.000 0.000; H -0.489 -0.570 1.329; C 0.618 0.719 -1.676; H -0.087 0.501 -2.482; H 1.585 0.294 -1.955; H 0.734 1.804 -1.620"}}, {"species": "ZnMe", "name": "methylzinc", "formula": "CH3Zn", "spin": "doublet", "⟨S²⟩_in_ωB97M-V": 0.756, "starts_relaxed": {"by the learned potential": 16, "by DFT, until clearly higher": 3}, "in_PBE0-D3(BJ)": {"bonds_to_the_centre": [{"ligand": "Me", "count": 1, "distances_Å": {"Zn–C": 2.005}, "bond_order": 0.64, "relaxed_force_constant_N_per_m": 138, "ligand's_intrinsic_charge_e": -0.57}], "centre's_charge_e": {"intrinsic": 0.57, "Bader": 0.32}, "centre's_intrinsic_spin_population": 0.57, "dipole_moment_D": 0.25, "highest_filled_level_eV": -5.12, "orbital_gap_eV": 2.98, "zero_point_energy_kJ_per_mol": 89.6, "entropy_at_298_K_J_per_mol_K": 254, "strongest_harmonic_infrared_bands_[cm⁻¹,km/mol]": [[452, 9], [1099, 5], [1432, 8], [3048, 14], [3156, 14]], "atoms_Å": "Zn 0.000 0.000 0.000; C -0.576 1.167 -1.526; H -1.552 1.592 -1.293; H -0.636 0.559 -2.429; H 0.159 1.962 -1.656"}}, {"species": "H", "name": "hydrogen atom", "formula": "H", "smiles": "[H]", "spin": "doublet", "⟨S²⟩_in_ωB97M-V": 0.75}], "run_times": ["search over shapes, conformers and spins, with the learned potential OrbMol-v2, 2 runs (5 to 6 atoms): 18 to 21 s each on 4 vCPUs (AMD EPYC, Intel Xeon).", "PBE0-D3(BJ) relaxations and vibrations, in the DFT code, 3 runs (1 to 6 atoms): 4 to 71 s each on 4 vCPUs (AMD EPYC, Intel Xeon).", "single points in four functionals, with PBE0's charges and bond orders, in the DFT code, 3 runs (1 to 6 atoms): 7 to 38 s each on 4 vCPUs (AMD EPYC, Intel Xeon).", "CCSD(T) in a triple-zeta basis, and MP2 in a quadruple-zeta one, in the DFT code (6 atoms): 12 s on 8 vCPUs (AMD EPYC).", "CCSD(T) in a triple-zeta basis, and MP2 in a quadruple-zeta one, in the DFT code, 2 runs (1 to 5 atoms): 2 to 20 s each on 4 vCPUs (AMD EPYC).", "PBE0-D3(BJ) single points of the two unrelaxed fragments, in the DFT code (5 atoms): 5 s on 4 vCPUs (AMD EPYC)."]}